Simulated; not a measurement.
{"formula": "C17H16N2", "space_group": "P-1", "property": "point defect", "of": {"defect": "C vacancy", "site": ["C", "2i", 0.1475, 0.848, 0.6713]}, "method": {"name": "r²SCAN+rVV10 supercell at one k-point, searched from several starting structures in PBEsol, corrected for its size, and set against HSE06's band edges", "program": "VASP 6.6.1, with our DFT code for the band edges and the permittivity, and pydefect 0.10.1 for the correction"}, "notes": ["The remaining notes are on the crystal's structure and ground state.", "In a crystal of molecules, the gap in r²SCAN+rVV10 was typically 35 to 45% narrower than by G₀W₀ in our tests."], "caution": "Some of these results are doubtful; see the notes after them.", "structure": {"cell": {"a": 7.842, "b": 8.358, "c": 9.931, "alpha": 82.32, "beta": 89.11, "gamma": 79.53}, "sites": [["C", "2i", 0.0334, 0.3086, 0.4294], ["C", "2i", 0.0175, 0.754, 0.6836], ["C", "2i", 0.0449, 0.7225, 0.4459], ["C", "2i", 0.1475, 0.848, 0.6713], ["C", "2i", 0.1803, 0.2139, 0.9666], ["C", "2i", 0.1766, 0.8158, 0.4332], ["C", "2i", 0.1972, 0.3761, 0.9703], ["C", "2i", 0.2272, 0.8778, 0.5472], ["C", "2i", 0.2529, 0.9122, 0.0635], ["C", "2i", 0.2574, 0.8536, 0.3002], ["C", "2i", 0.2729, 0.0882, 0.0575], ["C", "2i", 0.3091, 0.4137, 0.0644], ["C", "2i", 0.3867, 0.1259, 0.152], ["C", "2i", 0.4061, 0.289, 0.1527], ["C", "2i", 0.4272, 0.2543, 0.6216], ["C", "2i", 0.4419, 0.8776, 0.3005], ["C", "2i", 0.4367, 0.4236, 0.6601], ["H", "2i", 0.0059, 0.6752, 0.357], ["H", "2i", 0.0454, 0.269, 0.2197], ["H", "2i", 0.0929, 0.1842, 0.8936], ["H", "2i", 0.1351, 0.3816, 0.42], ["H", "2i", 0.1238, 0.4732, 0.8994], ["H", "2i", 0.1869, 0.9009, 0.7569], ["H", "2i", 0.1715, 0.8971, 0.9796], ["H", "2i", 0.3268, 0.9532, 0.5389], ["H", "2i", 0.3223, 0.5402, 0.0673], ["H", "2i", 0.2998, 0.2226, 0.6435], ["H", "2i", 0.3355, 0.5173, 0.6078], ["H", "2i", 0.3805, 0.8334, 0.0564], ["H", "2i", 0.4188, 0.4244, 0.7693], ["H", "2i", 0.4379, 0.542, 0.3667], ["H", "2i", 0.4488, 0.2552, 0.5122], ["H", "2i", 0.4976, 0.3145, 0.2241], ["N", "2i", 0.1676, 0.8679, 0.1912], ["N", "2i", 0.4936, 0.0045, 0.2375]], "relaxed_in": "r²SCAN+rVV10", "starting_structure": "a measured one from the Crystallography Open Database"}, "values": {"host_band_gap_eV": 3.58, "stable_charges": [0, -1], "transition_levels": [{"charges": "0/-1", "above_valence_band_eV": 3.25, "below_conduction_band_eV": 0.33}], "formation_energy_with_fermi_level_at_valence_band_top_eV": {"0": 0.72, "-1": 3.97}, "formation_energy_with_fermi_level_in_mid_gap_eV": 0.72, "growth_for_these_energies": {"chemical_potentials_from_elements_at_0_K_eV": {"C": 0.0}, "in_equilibrium_with": ["the phases into which the crystal would decompose, in its place", "elemental C", "solid CH₄ from the Materials Project", "solid NH₃ from the Materials Project"]}, "unpaired_electrons": {"0": 0, "-1": 1}, "capture_of_a_carrier": {"charge_before": -1, "captures": "hole", "zero_phonon_line_eV": 3.25, "relaxation_energy_eV": 1.04, "mean_phonon_energy_meV": null, "huang_rhys_factor": null, "classical_barrier_to_nonradiative_capture_eV": null, "emission_peak_if_radiative_eV": 2.21, "emission_width_at_300_K_eV": 0.65}}, "ground_state": {"method": "r²SCAN+rVV10", "program": "our DFT code", "energy_above_hull_meV_per_atom": 181, "magnetic_order": "none"}, "notes_on_the_results": {"notes": ["Charges from +2 to −2 were calculated, in a supercell of 140 atoms whose images lie 10.4 Å apart. There, at one mean-value k-point, away from Γ, VASP relaxed ten defect structures with PBEsol, and then, with r²SCAN+rVV10, the best at each charge that the defect held. A relaxation stops, often at its first step in the second functional, once it is predicted to gain under 4 meV more in the first or 8 meV in the second, and that gain is counted. One that runs out of steps may have up to 50 meV left. The size correction (after Kumagai and Oba) uses a static permittivity of 2.7 to 3.6 by axis. Of two sites it is on the one that is lowest at a charge of 0, by 0.21 eV in PBEsol. Its other charges were started only there, and on another site its levels may differ. Of the 17 sites that C has, only three were calculated.", "Aligned by the mean electrostatic potential, HSE06's valence-band top lies 0.50 eV below r²SCAN+rVV10's, and its conduction-band bottom 0.46 eV above r²SCAN+rVV10's, whose gap is 2.62 eV with the supercell's settings. Unless it is said below, a deep level stays put while those edges move, so its depth changes by that edge's shift.", "At a charge of 0, one H atom nearby moves 2.0 Å, into the empty site, and then has 1 C at 1.10 Å, while 2 other H atoms move 1.0 to 1.1 Å, and 3 atoms have between them formed 1 C–H bond of 1.10 Å and 1 C–C bond of 1.50 Å. At a charge of −1, with one unpaired electron and 49% of the atoms' spin on one C and two N, one H atom nearby moves 1.7 Å, and then has 1 N at 1.03 Å, while 2 other H atoms move 1.0 to 1.6 Å, and 4 atoms have between them formed 1 H–N bond of 1.03 Å and 1 C–C bond of 1.40 Å.", "By these energies the crystal can't form from H₂ and N₂ at 1000 K and 1 bar (−0.71 eV for H and −1.03 eV for N), so, of the growths that its competing phases allow, the one that needs the least of those gases is taken, whether or not it is the best. These energies put the crystal 181 meV per atom above its competing phases of other formulas, so it is taken as level with them, which narrows the chemical potentials' range or fixes them.", "At a charge of −1 the defect can capture a hole from the valence-band top, which frees 3.25 eV. The atoms then rearrange, by 8.7 amu^½ Å in mass-weighted distance, and give 1.04 eV to phonons, so the emission peaks at 2.21 eV. Of that relaxation, 0.03 eV is the correction for the cell's size, mostly for the ions' polarisation beyond it. The motion and its forces are only those within the cell. An atom moves by 1.5 Å or more, so that distance is too long if a like site lies nearer. By the forces that set off that motion, the phonons' mean energy is 61 meV, and so the Huang–Rhys factor is 17. That makes the band 0.59 eV wide at half its height in the cold, and 0.65 eV at 300 K. The two states' parabolas cross 1.2 eV up, which is the classical barrier to capture without light. Any error in HSE06's gap passes into these energies. One pair of parabolas doesn't describe so long a move, so the phonons' energy, the Huang–Rhys factor and the barrier can't be trusted. The hole is taken from its band's edge, though by this method it first traps itself in this crystal, by perhaps 0.18 eV, which would lower the zero-phonon line by as much. In our tests in GaN, this method's emission peaks were 0.15 to 0.9 eV too low.", "It didn't settle on every site, so a lower one may have been missed.", "With the Fermi level at the valence-band top, the formation energy is 9.20 eV at a charge of −2. By these runs that charge is never stable, and in a larger cell the defect may not keep it.", "No growth is in equilibrium with so unstable a crystal. Its own atoms' chemical potentials are on average 0.18 eV higher than those that are used, and one element's may be many times that, which would shift the formation energies, but not the levels.", "The level (0/−1) lies inside r²SCAN's own conduction band, and would leave the gap if it moved with that edge to HSE06's. Only the nearest neighbours are listed, so longer bonds may be left out. HSE06 often makes so wide a gap too narrow, by a few tenths of an eV or, in the widest, by over 2 eV, so levels may lie further from one edge or both than is given, and one just inside the true gap may be missed. The edges' error also passes into the formation energies of charged states, and of those with a shallow or localised carrier.", "The remaining notes are on the crystal's structure and ground state.", "Its volume ends 7% smaller than in the measured structure from which it began. The calculation leaves out thermal and zero-point expansion."], "on_the_method": {"known_error": "This sort of defect wasn't checked systematically, but donors' levels deeper than 0.1 eV were 0.4 eV from measured ones on average, and anion vacancies' 0.6 eV; formation energies were 0.5 eV off for Schottky and Frenkel pairs, nearly all in halides, and a like calculation of neutral oxygen vacancies was 0.8 eV off."}}, "run_times": {"this_property": ["Our DFT code, r²SCAN single point, 2 runs (70 atoms): 6 s (18 k-points) and 14 s (64 k-points) on 16 vCPUs (AMD EPYC).", "Our DFT code, r²SCAN single point with band energies, 3 runs (70 atoms): from 12 s (18 k-points, bands at 44 k-points) to 29 s (40 k-points, bands at 4 k-points) on 16 vCPUs, summing to 58 s.", "Our DFT code, HSE06 single point with band energies (70 atoms, 18 k-points, bands at 2 k-points): 5.7 min on 32 vCPUs (Intel Xeon).", "Our DFT code, r²SCAN DFPT Γ-point phonons, permittivity and Born charges with their ground state (70 atoms, 32 k-points, further k-points of its own for the field's response): 5.3 min on 16 vCPUs (Intel Xeon).", "pydefect, finite-size charge corrections, 11 runs: 2 s each on 4 vCPUs, summing to 22 s.", "Its runs, timed or not, include those on the perfect crystal, and any on an element, but not those behind its hull of competing phases."]}}